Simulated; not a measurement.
{"formula": "ZnS", "space_group": "P3m1", "property": "thermal expansion", "method": {"name": "the quasi-harmonic approximation to first order (Grüneisen's relation), by finite displacements in r²SCAN", "program": "The DFT code for the forces and stresses, with our own scripts for the phonons and their sums", "known_error": "In our test of r²SCAN on 31 insulators without moments, mostly simple and all bonded in three dimensions, the mean coefficient near 300 K was typically 9% from the measured one, and nine in ten were within 20%, while the seven whose axes were compared, all uniaxial, were typically 1 × 10⁻⁶/K off along an axis and 4 at worst, which a crystal that expands more may exceed."}, "notes": ["The phonons are frozen waves at 2 special wavevectors, in supercells of up to 32 atoms, with the crystal pulled and pushed by up to 0.8%.", "The modes and the stiffness are kept as at 0 K, so above 300 K a real crystal's coefficient usually rises further than these do.", "The full quasi-harmonic approximation, which lets the crystal soften as it swells and here, as a simplification, takes each frequency as a straight line in the strain, tends to overshoot in insulators.", "The listed modes are at the volume of 0 K, and their Grüneisen parameters are for pressure from all sides. A single mode's is less sure than a group's, above all at a low frequency.", "Left out are defects, melting and other changes of phase, and any anharmonicity beyond the modes' shift with strain.", "A mean coefficient is over the directions, and at one temperature unless a range is named. The bulk moduli are Reuss's bound. Those at 0 and 300 K are the static lattice's at those temperatures' volumes, so they have only the softening that comes from swelling. The modes are grouped by frequency, and their Grüneisen parameters are weighted by heat capacity. Those, the thermal pressures and any compliances are at the volume of 0 K with zero-point motion, and the mean coefficient is the thermal pressure over three times the modulus there.", "The remaining notes are on the crystal's structure and ground state.", "The gap in r²SCAN is typically 20 to 30% too narrow, by our tests."], "caution": "Some of these results are doubtful; see the notes after them.", "structure": {"cell": {"a": 3.81, "c": 24.91}, "sites": [["Zn", "1a", 0, 0, 0], ["Zn", "1a", 0, 0, 0.2504], ["Zn", "1a", 0, 0, 0.6253], ["Zn", "1b", "1/3", "2/3", 0.1251], ["Zn", "1b", "1/3", "2/3", 0.3755], ["Zn", "1b", "1/3", "2/3", 0.7502], ["Zn", "1c", "2/3", "1/3", 0.5004], ["Zn", "1c", "2/3", "1/3", 0.8751], ["S", "1a", 0, 0, 0.0937], ["S", "1a", 0, 0, 0.3442], ["S", "1a", 0, 0, 0.719], ["S", "1b", "1/3", "2/3", 0.2189], ["S", "1b", "1/3", "2/3", 0.4691], ["S", "1b", "1/3", "2/3", 0.8439], ["S", "1c", "2/3", "1/3", 0.594], ["S", "1c", "2/3", "1/3", 0.9688]], "relaxed_in": "r²SCAN", "starting_structure": "a calculated one from the Materials Project"}, "values": {"mean_linear_expansion_at_300_K_1e-6_per_K": 6.3, "expansion_by_axis_at_300_K_1e-6_per_K": {"a": 6.0, "b": 6.0, "c": 7.0}, "thermal_pressure_by_axis_at_300_K_MPa_per_K": {"a": 1.4, "b": 1.4, "c": 1.5}, "compliances_at_0_K_per_TPa": {"S11 + S12": 6.25, "S13": -1.89, "S33": 8.04}, "mean_linear_expansion_by_temperature_1e-6_per_K": {"100 K": null, "200 K": 5.0, "300 K": 6.3, "400 K": 6.8, "500 K": 7.1, "700 K": 7.3, "1000 K": 7.4, "1300 K": 7.5}, "mean_linear_expansion_from_300_to_1000_K_1e-6_per_K": 7.2, "fully_quasi_harmonic_expansion_at_300_K_1e-6_per_K": 6.5, "mean_gruneisen_parameter_at_300_K": 0.76, "mean_frequency_by_third_of_the_modes_cm-1": {"lowest": 79, "middle": 233, "highest": 318}, "gruneisen_parameter_by_third_of_the_modes": {"lowest": -0.4, "middle": 1.4, "highest": 1.5}, "part_of_mean_expansion_by_third_of_the_modes_1e-6_per_K": {"lowest": -1.2, "middle": 3.7, "highest": 3.8}, "thermal_pressure_at_300_K_MPa_per_K": 1.5, "zero_point_swelling_percent_of_volume": 0.52, "volume_at_300_K_Å3_per_atom": 19.73, "density_at_300_K_g_per_cm3": 4.1, "static_bulk_modulus_GPa": 78, "bulk_modulus_at_0_K_GPa": 77, "bulk_modulus_at_300_K_GPa": 76, "heat_capacity_at_constant_pressure_at_300_K_J_per_K_mol_atoms": 22.6, "specific_heat_at_300_K_J_per_g_K": 0.465, "calculated_wavevectors": [{"at": "A", "percent_of_zone": 25.0, "modes_as_cm-1_and_gruneisen_parameter": [[18, -0.3], [18, -0.3], [18, -0.2], [18, -0.2], [39, 1.2], [40, 1.2], [48, -0.5], [48, -0.5], [48, -0.4], [48, -0.4], [65, -0.8], [65, -0.8], [65, -0.7], [65, -0.7], [72, -1.0], [72, -1.0], [72, -1.0], [72, -1.0], [111, 1.1], [112, 1.1], [165, 1.0], [165, 1.0], [192, 0.91], [192, 0.9], [271, 1.79], [271, 1.79], [272, 1.77], [272, 1.77], [275, 1.81], [275, 1.81], [275, 1.81], [275, 1.81], [279, 1.83], [279, 1.83], [281, 1.82], [281, 1.82], [284, 1.83], [284, 1.83], [286, 1.83], [286, 1.83], [335, 1.35], [336, 1.32], [336, 1.25], [337, 1.27], [339, 1.14], [339, 1.15], [340, 1.09], [341, 1.09]]}, {"at": "L", "percent_of_zone": 75.0, "modes_as_cm-1_and_gruneisen_parameter": [[74, -1.0], [74, -0.9], [76, -0.8], [84, -0.6], [84, -0.6], [87, -0.3], [91, -0.6], [91, -0.5], [93, -0.6], [93, -0.6], [93, -0.3], [96, 0.0], [100, -0.1], [103, -0.1], [109, 0.3], [112, 0.3], [184, 1.01], [187, 1.08], [188, 0.96], [191, 1.02], [197, 1.07], [198, 0.98], [203, 1.13], [209, 1.07], [286, 1.82], [287, 1.83], [288, 1.82], [290, 1.76], [292, 1.81], [292, 1.81], [299, 1.78], [300, 1.64], [300, 1.6], [300, 1.78], [304, 1.77], [306, 1.56], [306, 1.56], [306, 1.76], [307, 1.72], [308, 1.49], [325, 1.33], [326, 1.33], [330, 1.4], [330, 1.4], [333, 1.42], [334, 1.42], [335, 1.38], [336, 1.42]]}]}, "measured": ["Measured on ZnS (zincblende, F-43m): Grüneisen parameter -0.14 (low-temperature limit, from thermal expansion).", "Measured on ZnS (phase not stated): Grüneisen parameter 0.76 (298 K).", "Measured on ZnS (phase not stated): Grüneisen parameter 0.75 (high-temperature value, thermal expansion).", "Measured on ZnS (sphalerite, F-43m): bulk modulus 77.1 GPa (298 K, adiabatic, from single-crystal constants).", "Measured on ZnS (sphalerite, F-43m): bulk modulus 76.9 GPa.", "Measured on ZnS (cubic, F-43m): bulk modulus 77.1 GPa.", "Measured on ZnS (phase not stated): density 4.09 g/cm³ (300 K).", "Measured on ZnS (wurtzite, P63mc): density 4 g/cm³ (specific gravity).", "Measured on ZnS (phase not stated): density 4.09 g/cm³ (298 K, CVD).", "Measured on ZnS (sphalerite, F-43m): heat capacity 11 cal/(mol K), or 23 J/(K·mol of atoms) (298 K).", "Measured on ZnS (sphalerite, F-43m): heat capacity 46 J/(mol K).", "Measured on ZnS (sphalerite, F-43m): heat capacity 10.841 cal/(mol K) (298 K).", "Measured on ZnS (F-43m): linear thermal expansion coefficient 6.71 10⁻⁶/K (300 K, handbook value).", "Measured on ZnS (P63mc): linear thermal expansion coefficient 6.54 10⁻⁶/K (in the basal plane, 300 K, handbook value).", "Measured on ZnS (hexagonal, P63mc): linear thermal expansion coefficient 4.6 10⁻⁶/K (along c).", "Measured on ZnS (phase not stated): linear thermal expansion coefficient 6.8 10⁻⁶/K (grade ZnS(m)).", "Measured on ZnS (hexagonal, P63mc): linear thermal expansion coefficient 6.5 10⁻⁶/K (in the basal plane).", "Measured on ZnS (zinc blende, F-43m): linear thermal expansion coefficient 6.6 10⁻⁶/K (298 K).", "Measured on ZnS (P63mc): linear thermal expansion coefficient 4.59 10⁻⁶/K (along c, 300 K, handbook value).", "Measured on ZnS (P63mc): volume 19.81 Å³/atom (diffraction).", "Measured on ZnS (10-layer polytype, P63mc): volume 19.76 Å³/atom (diffraction)."], "ground_state": {"method": "r²SCAN", "program": "dft", "energy_above_hull_meV_per_atom": 0, "magnetic_order": "none"}, "notes_on_the_results": {"notes": ["As a check, a set that samples the zone more coarsely (one special wavevector, in a supercell of 32 atoms) gives a mean coefficient of 6.4 × 10⁻⁶/K and a mean Grüneisen parameter of 0.78, both at 300 K. Along an axis the two sets' coefficients differ by up to 0.4 × 10⁻⁶/K. Both sets were chosen by the learned potentials PET-OMAD and PET-MAD, which give 6.2 and 6.9 × 10⁻⁶/K for the mean coefficient at 300 K, on structures that the potentials relaxed and DFT didn't.", "At 100 K these wavevectors give a mean coefficient of 1.5 × 10⁻⁶/K, which may be far off and isn't counted as a result, since they stand poorly for the lowest modes.", "In the coarser set of wavevectors, the Grüneisen parameters of the groups of modes differ by up to 0.03, and their mean frequencies by up to 16%.", "Modes with a negative Grüneisen parameter cancel 18% of what the rest adds to the mean coefficient. In the coarser set that share is 17%.", "In DFT the crystal has no imaginary mode at the wavevectors that were calculated for these numbers, near the volume that zero-point motion gives it. It is stable throughout the zone in the learned potentials PET-OMAD, PET-MAD and PET-OMat, on structures that the potentials relaxed and DFT didn't.", "A separate calculation of its harmonic spectrum, by frozen waves, found no imaginary mode at its own wavevectors."]}, "run_times": {"this_property": ["The learned potential PET-OMAD, relaxation, and quasi-harmonic phonons in supercells (16-atom unit cell): 82 s on 4 vCPUs (Intel Xeon).", "The learned potential PET-MAD, relaxation, and quasi-harmonic phonons in supercells (16-atom unit cell): 2.0 min on 4 vCPUs (Intel Xeon).", "The learned potential PET-OMat, relaxation, and quasi-harmonic phonons in supercells (16-atom unit cell): 86 s on 4 vCPUs (Intel Xeon).", "r²SCAN single point, 40 runs (16 atoms, 144 k-points): 24 to 37 s each on 4 vCPUs (Intel Xeon), summing to 19 min.", "r²SCAN single point, 320 runs (32 atoms): from 9 s (24 k-points) to 49 s (49 k-points) on 16 vCPUs, summing to 1.9 h.", "Together these used 32 vCPU-hours."]}}